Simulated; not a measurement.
{"formula": "RbBeCrS3", "space_group": "Cmcm", "property": "Bader charges", "method": {"name": "r²SCAN, with Bader's analysis of the density", "program": "our DFT code", "known_error": "In our tests on over 100 crystals, our DFT code's and VASP's mean charges of an element differed by 0.01 e in the median, and by about 0.3 e at most, in perchlorates, where our DFT code's match a calculation with all the electrons."}, "notes": ["Sites are numbered by element in the order of the structure's list, and are given only where an element's atoms differ by 0.05 e or more.", "A Bader charge is not an oxidation state: in a salt it's usually smaller, and in an alloy it also counts how the atoms share the space.", "Our own script averages the atoms' charges, and gives any maximum of the density on a bond between two like atoms of a non-metal or metalloid to those atoms.", "The remaining notes are on the crystal's structure and ground state.", "r²SCAN can choose the wrong magnetic order, or give one to a crystal that really has none."], "caution": "The crystal's structure or ground state is in some doubt; see the notes after the results.", "values": {"mean_charges_e": {"Rb": 0.83, "Be": 1.68, "Cr": 1.43, "S": -1.31}, "charges_of_unlike_sites_e": {"S1": -1.38, "S2": -1.28}, "mean_basin_volumes_Å3": {"Rb": 26.3, "Be": 2.0, "Cr": 9.7, "S": 28.4}}, "structure": {"cell": {"a": 3.576, "b": 14.641, "c": 9.413}, "sites": [["Rb", "4c", 0, 0.2587, 0.25], ["Be", "4c", 0, 0.5344, 0.25], ["Cr", "4a", 0, 0, 0], ["S", "4c", 0, 0.9495, 0.25], ["S", "8f", 0, 0.3942, 0.5595]], "relaxed_in": "r²SCAN", "starting_structure": "a calculated one from the Open Quantum Materials Database"}, "ground_state": {"method": "r²SCAN", "program": "our DFT code", "energy_above_hull_meV_per_atom": 0, "magnetic_order": "antiferromagnetic"}, "notes_on_the_results": {"notes": ["The remaining notes are on the crystal's structure and ground state.", "Without a U, the gap in r²SCAN of a compound with moments on an open d shell can be several times too narrow."]}, "run_times": {"this_property": ["Our DFT code, r²SCAN single point with Bader charges (12 atoms, 192 k-points, spin-polarised): 25 s on 16 vCPUs (Intel Xeon)."]}}